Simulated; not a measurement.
{"material": "amorphous Be₀.₆Y₀.₄O₁.₂ on GaN", "family": "amorphous insulators on GaN and silicon carbide", "design": {"channel": "GaN", "host": "Be", "guest": "Y", "share": 0.4, "nitrogen": 0}, "what": "one periodic stack of amorphous Be₀.₆Y₀.₄O₁.₂ and GaN(0001), with two interfaces", "formula": "Be36Ga120Y24H18N120O81", "method": "Quenched from the melt with the learned potential PET-MAD, and partly relaxed in r²SCAN with the channel's inner planes held. The barriers use this stack's line-up, HSE06 edges for the channel, and dielectric-dependent PBE0 edges for the vibrating glass. The channel is two mirrored halves, whose backs are capped with hydrogen and face each other across a gap.", "check_against_measurements": {"summary": "Barriers for holes were compared with 18 photoemission values from three groups, mostly of simple oxides on GaN. A change of insulator within one group's values was 0.63 eV off, against 1.03 eV for predicting no change, but among the metal oxides alone it was hardly better than predicting no change. Barriers for electrons failed the same check (1.6 eV off, no better than no change), and oxynitrides, the interface's own dipole and the other properties are unchecked.", "properties": {"barrier for holes": {"bar": "missed, with an error in a change of 0.63 eV, where 0.5 was allowed and predicting no change gives 1.03", "least_change_taken_as_resolved": "0.65 eV"}}, "failed": {"barrier for electrons": "an error in a change of 1.63 eV, against a bar of 0.50 and 1.60 for predicting no change"}}, "known_limit": "Against 12 measured cases on GaN and SiC, ten of this method's conduction edges were within about 0.8 eV, as often high as low. MgO's was about 3 eV too low, and that of an oxide of Al and Ti 1.5 eV too high. So a change in the barrier for electrons between insulators was no better than predicting none.", "caveats": ["By our own rule, a cell is partly crystallised if its cations' strongest Bragg peak is over half a perfect crystal's. Glassy ones have 0.15 to 0.4 of it, and some lie between.", "The hybrid's gaps of these glasses can miss those of real films by about 2 eV either way. Silica's is 9.9 eV against a measured 8.9 (Afanas'ev and Stesmans, 2000), and MgO's barriers on GaN are 2.3 eV for holes and 0.1 for electrons, against a measured 1.2 and 2.8 (Supardan and colleagues, 2019)."], "quench_ps": 13.8, "partly_crystallised": false, "strongest_bragg_peak_of_the_cations": 0.168, "barriers_ev": {"electrons": 1.89, "holes": 1.668}, "r2scan_gap_at_one_k_point_ev": 2.185, "largest_force_left_ev_angstrom": 0.044, "structure_from_learned_potential": {"lattice_angstrom": [[9.567, 5.524, 0.0], [-9.567, 5.524, 0.0], [0.0, 0.0, 45.752]], "sites_fractional": [["Ga", 0.9962, 0.4981, 0.613], ["Ga", 0.1633, 0.8278, 0.6135], ["Ga", 0.0065, 0.0013, 0.612], ["Ga", 0.1637, 0.3316, 0.6148], ["Ga", 0.3332, 0.6655, 0.6141], ["Ga", 0.336, 0.1719, 0.6112], ["Ga", 0.5018, 0.5026, 0.6129], ["Ga", 0.6792, 0.8382, 0.6143], ["Ga", 0.4979, 0.0028, 0.612], ["Ga", 0.6642, 0.3373, 0.6099], ["Ga", 0.8368, 0.6654, 0.6122], ["Ga", 0.8291, 0.1731, 0.6127], ["N", 0.1665, 0.6628, 0.5995], ["N", 0.3293, 0.9982, 0.5992], ["N", 0.1675, 0.17, 0.5987], ["N", 0.3322, 0.4983, 0.6002], ["N", 0.5058, 0.8348, 0.6014], ["N", 0.4997, 0.3382, 0.5973], ["N", 0.6694, 0.6695, 0.5996], ["N", 0.8376, 0.0077, 0.6003], ["N", 0.6635, 0.1684, 0.5977], ["N", 0.8344, 0.5011, 0.5974], ["N", 0.0019, 0.833, 0.598], ["N", 0.9995, 0.333, 0.5996], ["Ga", 0.1665, 0.6661, 0.5568], ["Ga", 0.3322, 0.9993, 0.5564], ["Ga", 0.1666, 0.1674, 0.5563], ["Ga", 0.3328, 0.4993, 0.5571], ["Ga", 0.5011, 0.8332, 0.5573], ["Ga", 0.4999, 0.3343, 0.5555], ["Ga", 0.667, 0.667, 0.5566], ["Ga", 0.8339, 0.001, 0.5568], ["Ga", 0.6663, 0.1668, 0.5557], ["Ga", 0.8342, 0.5007, 0.5556], ["Ga", 0.0006, 0.8331, 0.5561], ["Ga", 0.0004, 0.3335, 0.5567], ["N", 0.0, 0.5, 0.5425], ["N", 0.1667, 0.8333, 0.5425], ["N", 0.0, 0.0, 0.5425], ["N", 0.1667, 0.3333, 0.5425], ["N", 0.3333, 0.6667, 0.5425], ["N", 0.3333, 0.1667, 0.5425], ["N", 0.5, 0.5, 0.5425], ["N", 0.6667, 0.8333, 0.5425], ["N", 0.5, 0.0, 0.5425], ["N", 0.6667, 0.3333, 0.5425], ["N", 0.8333, 0.6667, 0.5425], ["N", 0.8333, 0.1667, 0.5425], ["Ga", 0.0, 0.5, 0.4997], ["Ga", 0.1667, 0.8333, 0.4997], ["Ga", 0.0, 0.0, 0.4997], ["Ga", 0.1667, 0.3333, 0.4997], ["Ga", 0.3333, 0.6667, 0.4997], ["Ga", 0.3333, 0.1667, 0.4997], ["Ga", 0.5, 0.5, 0.4997], ["Ga", 0.6667, 0.8333, 0.4997], ["Ga", 0.5, 0.0, 0.4997], ["Ga", 0.6667, 0.3333, 0.4997], ["Ga", 0.8333, 0.6667, 0.4997], ["Ga", 0.8333, 0.1667, 0.4997], ["N", 0.1667, 0.6667, 0.4857], ["N", 0.3333, 1.0, 0.4857], ["N", 0.1667, 0.1667, 0.4857], ["N", 0.3333, 0.5, 0.4857], ["N", 0.5, 0.8333, 0.4857], ["N", 0.5, 0.3333, 0.4857], ["N", 0.6667, 0.6667, 0.4857], ["N", 0.8333, 1.0, 0.4857], ["N", 0.6667, 0.1667, 0.4857], ["N", 0.8333, 0.5, 0.4857], ["N", 0.0, 0.8333, 0.4857], ["N", 1.0, 0.3333, 0.4857], ["Ga", 0.1667, 0.6667, 0.443], ["Ga", 0.3333, 1.0, 0.443], ["Ga", 0.1667, 0.1667, 0.443], ["Ga", 0.3333, 0.5, 0.443], ["Ga", 0.5, 0.8333, 0.443], ["Ga", 0.5, 0.3333, 0.443], ["Ga", 0.6667, 0.6667, 0.443], ["Ga", 0.8333, 1.0, 0.443], ["Ga", 0.6667, 0.1667, 0.443], ["Ga", 0.8333, 0.5, 0.443], ["Ga", 0.0, 0.8333, 0.443], ["Ga", 1.0, 0.3333, 0.443], ["N", 0.0, 0.5, 0.429], ["N", 0.1667, 0.8333, 0.429], ["N", 0.0, 0.0, 0.429], ["N", 0.1667, 0.3333, 0.429], ["N", 0.3333, 0.6667, 0.429], ["N", 0.3333, 0.1667, 0.429], ["N", 0.5, 0.5, 0.429], ["N", 0.6667, 0.8333, 0.429], ["N", 0.5, 0.0, 0.429], ["N", 0.6667, 0.3333, 0.429], ["N", 0.8333, 0.6667, 0.429], ["N", 0.8333, 0.1667, 0.429], ["Ga", 0.0, 0.5, 0.3862], ["Ga", 0.1667, 0.8333, 0.3862], ["Ga", 0.0, 0.0, 0.3862], ["Ga", 0.1667, 0.3333, 0.3862], ["Ga", 0.3333, 0.6667, 0.3862], ["Ga", 0.3333, 0.1667, 0.3862], ["Ga", 0.5, 0.5, 0.3862], ["Ga", 0.6667, 0.8333, 0.3862], ["Ga", 0.5, 0.0, 0.3862], ["Ga", 0.6667, 0.3333, 0.3862], ["Ga", 0.8333, 0.6667, 0.3862], ["Ga", 0.8333, 0.1667, 0.3862], ["N", 0.1667, 0.6667, 0.3722], ["N", 0.3333, 1.0, 0.3722], ["N", 0.1667, 0.1667, 0.3722], ["N", 0.3333, 0.5, 0.3722], ["N", 0.5, 0.8333, 0.3722], ["N", 0.5, 0.3333, 0.3722], ["N", 0.6667, 0.6667, 0.3722], ["N", 0.8333, 1.0, 0.3722], ["N", 0.6667, 0.1667, 0.3722], ["N", 0.8333, 0.5, 0.3722], ["N", 0.0, 0.8333, 0.3722], ["N", 1.0, 0.3333, 0.3722], ["H", 0.3333, 1.0, 0.3499], ["H", 0.1667, 0.1667, 0.3499], ["H", 0.3333, 0.5, 0.3499], ["H", 0.5, 0.8333, 0.3499], ["H", 0.6667, 0.6667, 0.3499], ["H", 0.6667, 0.1667, 0.3499], ["H", 0.8333, 0.5, 0.3499], ["H", 0.0, 0.8333, 0.3499], ["H", 1.0, 0.3333, 0.3499], ["Ga", 0.006, 0.5052, 0.9999], ["Ga", 0.1694, 0.8331, 0.9997], ["Ga", 0.0041, 0.0031, 0.0006], ["Ga", 0.1739, 0.3325, 0.0007], ["Ga", 0.3389, 0.6715, 0.001], ["Ga", 0.332, 0.1627, 0.9967], ["Ga", 0.504, 0.5028, 0.0003], ["Ga", 0.6705, 0.8373, 0.9987], ["Ga", 0.5035, 0.9998, 0.0002], ["Ga", 0.6708, 0.3392, 0.9993], ["Ga", 0.8398, 0.6676, 0.9995], ["Ga", 0.8391, 0.177, 0.9986], ["N", 0.1703, 0.6685, 0.0146], ["N", 0.336, 0.0007, 0.013], ["N", 0.1714, 0.1664, 0.0147], ["N", 0.3363, 0.5025, 0.0143], ["N", 0.5063, 0.8365, 0.015], ["N", 0.4989, 0.331, 0.0125], ["N", 0.6731, 0.6708, 0.0129], ["N", 0.8363, 0.0067, 0.0127], ["N", 0.6703, 0.1714, 0.013], ["N", 0.8378, 0.5009, 0.0145], ["N", 0.0023, 0.8355, 0.0138], ["N", 0.0076, 0.3379, 0.0131], ["Ga", 0.1671, 0.6669, 0.0568], ["Ga", 0.3336, 0.0004, 0.0561], ["Ga", 0.1679, 0.1665, 0.0568], ["Ga", 0.3336, 0.5004, 0.0568], ["Ga", 0.501, 0.8338, 0.057], ["Ga", 0.4991, 0.3321, 0.0558], ["Ga", 0.6678, 0.6676, 0.0562], ["Ga", 0.8335, 0.0009, 0.056], ["Ga", 0.6673, 0.1675, 0.0562], ["Ga", 0.8339, 0.4999, 0.0568], ["Ga", 0.0003, 0.8335, 0.0565], ["Ga", 0.0011, 0.334, 0.0563], ["N", 0.0, 0.5, 0.0708], ["N", 0.1667, 0.8333, 0.0708], ["N", 0.0, 0.0, 0.0708], ["N", 0.1667, 0.3333, 0.0708], ["N", 0.3333, 0.6667, 0.0708], ["N", 0.3333, 0.1667, 0.0708], ["N", 0.5, 0.5, 0.0708], ["N", 0.6667, 0.8333, 0.0708], ["N", 0.5, 0.0, 0.0708], ["N", 0.6667, 0.3333, 0.0708], ["N", 0.8333, 0.6667, 0.0708], ["N", 0.8333, 0.1667, 0.0708], ["Ga", 0.0, 0.5, 0.1135], ["Ga", 0.1667, 0.8333, 0.1135], ["Ga", 0.0, 0.0, 0.1135], ["Ga", 0.1667, 0.3333, 0.1135], ["Ga", 0.3333, 0.6667, 0.1135], ["Ga", 0.3333, 0.1667, 0.1135], ["Ga", 0.5, 0.5, 0.1135], ["Ga", 0.6667, 0.8333, 0.1135], ["Ga", 0.5, 0.0, 0.1135], ["Ga", 0.6667, 0.3333, 0.1135], ["Ga", 0.8333, 0.6667, 0.1135], ["Ga", 0.8333, 0.1667, 0.1135], ["N", 0.1667, 0.6667, 0.1275], ["N", 0.3333, 1.0, 0.1275], ["N", 0.1667, 0.1667, 0.1275], ["N", 0.3333, 0.5, 0.1275], ["N", 0.5, 0.8333, 0.1275], ["N", 0.5, 0.3333, 0.1275], ["N", 0.6667, 0.6667, 0.1275], ["N", 0.8333, 1.0, 0.1275], ["N", 0.6667, 0.1667, 0.1275], ["N", 0.8333, 0.5, 0.1275], ["N", 0.0, 0.8333, 0.1275], ["N", 1.0, 0.3333, 0.1275], ["Ga", 0.1667, 0.6667, 0.1703], ["Ga", 0.3333, 1.0, 0.1703], ["Ga", 0.1667, 0.1667, 0.1703], ["Ga", 0.3333, 0.5, 0.1703], ["Ga", 0.5, 0.8333, 0.1703], ["Ga", 0.5, 0.3333, 0.1703], ["Ga", 0.6667, 0.6667, 0.1703], ["Ga", 0.8333, 1.0, 0.1703], ["Ga", 0.6667, 0.1667, 0.1703], ["Ga", 0.8333, 0.5, 0.1703], ["Ga", 0.0, 0.8333, 0.1703], ["Ga", 1.0, 0.3333, 0.1703], ["N", 0.0, 0.5, 0.1843], ["N", 0.1667, 0.8333, 0.1843], ["N", 0.0, 0.0, 0.1843], ["N", 0.1667, 0.3333, 0.1843], ["N", 0.3333, 0.6667, 0.1843], ["N", 0.3333, 0.1667, 0.1843], ["N", 0.5, 0.5, 0.1843], ["N", 0.6667, 0.8333, 0.1843], ["N", 0.5, 0.0, 0.1843], ["N", 0.6667, 0.3333, 0.1843], ["N", 0.8333, 0.6667, 0.1843], ["N", 0.8333, 0.1667, 0.1843], ["Ga", 0.0, 0.5, 0.2271], ["Ga", 0.1667, 0.8333, 0.2271], ["Ga", 0.0, 0.0, 0.2271], ["Ga", 0.1667, 0.3333, 0.2271], ["Ga", 0.3333, 0.6667, 0.2271], ["Ga", 0.3333, 0.1667, 0.2271], ["Ga", 0.5, 0.5, 0.2271], ["Ga", 0.6667, 0.8333, 0.2271], ["Ga", 0.5, 0.0, 0.2271], ["Ga", 0.6667, 0.3333, 0.2271], ["Ga", 0.8333, 0.6667, 0.2271], ["Ga", 0.8333, 0.1667, 0.2271], ["N", 0.1667, 0.6667, 0.2411], ["N", 0.3333, 1.0, 0.2411], ["N", 0.1667, 0.1667, 0.2411], ["N", 0.3333, 0.5, 0.2411], ["N", 0.5, 0.8333, 0.2411], ["N", 0.5, 0.3333, 0.2411], ["N", 0.6667, 0.6667, 0.2411], ["N", 0.8333, 1.0, 0.2411], ["N", 0.6667, 0.1667, 0.2411], ["N", 0.8333, 0.5, 0.2411], ["N", 0.0, 0.8333, 0.2411], ["N", 1.0, 0.3333, 0.2411], ["H", 0.3333, 1.0, 0.2634], ["H", 0.1667, 0.1667, 0.2634], ["H", 0.3333, 0.5, 0.2634], ["H", 0.5, 0.8333, 0.2634], ["H", 0.6667, 0.6667, 0.2634], ["H", 0.6667, 0.1667, 0.2634], ["H", 0.8333, 0.5, 0.2634], ["H", 0.0, 0.8333, 0.2634], ["H", 1.0, 0.3333, 0.2634], ["Be", 0.5313, 0.1482, 0.7482], ["O", 0.2877, 0.7979, 0.7582], ["Y", 0.2259, 0.5705, 0.8359], ["O", 0.1341, 0.5591, 0.6976], ["O", 0.9456, 0.0602, 0.8583], ["Y", 0.6978, 0.127, 0.8489], ["O", 0.0145, 0.5141, 0.9584], ["O", 0.6653, 0.8542, 0.958], ["Be", 0.3269, 0.8691, 0.7268], ["O", 0.4799, 0.0228, 0.7259], ["Be", 0.8456, 0.0838, 0.7431], ["Y", 0.6714, 0.3355, 0.7959], ["O", 0.5466, 0.3766, 0.6989], ["Y", 0.6295, 0.437, 0.8717], ["Y", 0.5549, 0.511, 0.7417], ["Be", 0.3448, 0.4416, 0.9489], ["Y", 0.9869, 0.3483, 0.7871], ["O", 0.9669, 0.7394, 0.7556], ["O", 0.0209, 0.5442, 0.8195], ["O", 0.3494, 0.9519, 0.8962], ["O", 0.5161, 0.5055, 0.6542], ["O", 0.7448, 0.8709, 0.8978], ["Y", 0.317, 0.1331, 0.8148], ["Y", 0.1892, 0.3345, 0.8921], ["O", 0.9318, 0.7733, 0.8081], ["Be", 0.0817, 0.1988, 0.8393], ["O", 0.1194, 0.1269, 0.9109], ["Y", 0.0767, 0.9535, 0.7341], ["O", 0.217, 0.5101, 0.7825], ["O", 0.8933, 0.6313, 0.8597], ["Be", 0.1657, 0.1614, 0.9492], ["O", 0.8074, 0.3618, 0.6978], ["Be", 0.7861, 0.9796, 0.678], ["O", 0.3402, 0.5029, 0.919], ["O", 0.7851, 0.5642, 0.719], ["Y", 0.5634, 0.7445, 0.8469], ["Y", 0.6156, 0.1702, 0.9316], ["O", 0.3822, 0.5105, 0.7116], ["O", 0.2168, 0.9119, 0.8228], ["O", 0.1811, 0.1157, 0.6977], ["Be", 0.0799, 0.054, 0.875], ["O", 0.4619, 0.0674, 0.8427], ["O", 0.7835, 0.7963, 0.8458], ["O", 0.8533, 0.6406, 0.9597], ["O", 0.6921, 0.5279, 0.9146], ["O", 0.9274, 0.0899, 0.6887], ["O", 0.7819, 0.2184, 0.8035], ["O", 0.7263, 0.0961, 0.9032], ["Be", 0.3833, 0.5552, 0.7855], ["O", 0.789, 0.1952, 0.6531], ["Be", 0.8873, 0.8289, 0.6634], ["Be", 0.6503, 0.7958, 0.7516], ["Y", 0.1125, 0.7467, 0.7923], ["O", 0.6646, 0.7228, 0.7201], ["O", 0.344, 0.6566, 0.6541], ["Be", 0.5023, 0.8432, 0.9502], ["O", 0.3632, 0.7929, 0.8188], ["O", 0.5136, 0.9902, 0.96], ["Be", 0.9016, 0.511, 0.8422], ["O", 0.1744, 0.8086, 0.6537], ["Y", 0.8571, 0.0343, 0.9329], ["Be", 0.6325, 0.9302, 0.897], ["Be", 0.861, 0.5723, 0.7513], ["O", 0.1167, 0.3529, 0.8487], ["O", 0.8609, 0.6835, 0.6517], ["Y", 0.504, 0.9126, 0.7827], ["Be", 0.733, 0.5047, 0.9447], ["Be", 0.4412, 0.0815, 0.8767], ["O", 0.2046, 0.3173, 0.9605], ["Y", 0.3234, 0.3313, 0.6812], ["O", 0.381, 0.774, 0.7046], ["O", 0.4149, 0.4264, 0.7776], ["O", 0.7501, 0.7886, 0.7743], ["Be", 0.0871, 0.1297, 0.7765], ["Be", 0.6427, 0.0755, 0.6651], ["Y", 0.3132, 0.009, 0.6752], ["Be", 0.5897, 0.4235, 0.6663], ["O", 0.737, 0.8482, 0.6562], ["O", 0.6655, 0.9427, 0.8161], ["Be", 0.8776, 0.7349, 0.8389], ["O", 0.7359, 0.5426, 0.7752], ["O", 0.6567, 0.2967, 0.742], ["Be", 0.3475, 0.9116, 0.8334], ["Be", 0.8332, 0.7108, 0.78], ["O", 0.4942, 0.5076, 0.9605], ["Be", 0.7959, 0.7103, 0.714], ["O", 0.2892, 0.6829, 0.8775], ["O", 0.0038, 0.8857, 0.8836], ["O", 0.2008, 0.1633, 0.8532], ["O", 0.3531, 0.1949, 0.6506], ["O", 0.0517, 0.3879, 0.9153], ["Y", 0.5805, 0.6499, 0.9204], ["Be", 0.4073, 0.8392, 0.8884], ["Y", 0.8593, 0.9504, 0.8074], ["O", 0.6792, 0.3566, 0.9586], ["Be", 0.001, 0.6648, 0.9476], ["O", 0.0432, 0.6991, 0.9129], ["Y", 0.1787, 0.9443, 0.9239], ["O", 0.5095, 0.357, 0.8243], ["O", 0.4909, 0.1202, 0.7808], ["Be", 0.9749, 0.7284, 0.8867], ["O", 0.0488, 0.1802, 0.8044], ["O", 0.537, 0.5731, 0.8747], ["O", 0.6715, 0.368, 0.6497], ["O", 0.1455, 0.3148, 0.6557], ["O", 0.1414, 0.8002, 0.9602], ["O", 0.7619, 0.3734, 0.844], ["Be", 0.0504, 0.0737, 0.6776], ["Be", 0.8582, 0.8995, 0.8729], ["Y", 0.2716, 0.6029, 0.7384], ["O", 0.6509, 0.9768, 0.6883], ["O", 0.9537, 0.4693, 0.6525], ["O", 0.4818, 0.6945, 0.763], ["O", 0.5489, 0.9142, 0.8679], ["O", 0.3631, 0.7006, 0.9617], ["O", 0.5013, 0.0287, 0.6521], ["O", 0.0178, 0.9743, 0.6512], ["Be", 0.9695, 0.3659, 0.9435], ["O", 0.9215, 0.8224, 0.6978], ["Be", 0.7955, 0.3582, 0.6625], ["O", 0.2908, 0.1281, 0.9563], ["Y", 0.2133, 0.6185, 0.9242], ["Y", 0.527, 0.7054, 0.6822], ["Be", 0.2681, 0.6724, 0.6808], ["Y", 0.9838, 0.3167, 0.6861], ["Be", 0.4581, 0.4478, 0.8103], ["O", 0.1989, 0.8699, 0.7115], ["Y", 0.0005, 0.6611, 0.6847], ["O", 0.9207, 0.4686, 0.7561], ["Be", 0.6886, 0.3905, 0.7119], ["O", 0.191, 0.0791, 0.7736], ["O", 0.9575, 0.0547, 0.7561], ["O", 0.0178, 0.0294, 0.9605], ["O", 0.5458, 0.2219, 0.8902], ["Be", 0.5911, 0.9766, 0.7188], ["O", 0.423, 0.5644, 0.8195], ["O", 0.6778, 0.9603, 0.7448], ["O", 0.8572, 0.2164, 0.9572], ["O", 0.895, 0.2409, 0.7372], ["Be", 0.8257, 0.336, 0.7353], ["O", 0.4943, 0.8215, 0.9158]]}, "structure_after_r2scan": {"lattice_angstrom": [[9.567, 5.524, 0.0], [-9.567, 5.524, 0.0], [0.0, 0.0, 45.752]], "sites_fractional": [["Ga", 0.9939, 0.4966, 0.6135], ["Ga", 0.1618, 0.8266, 0.6137], ["Ga", 0.0044, 0.9996, 0.6126], ["Ga", 0.1619, 0.3306, 0.6152], ["Ga", 0.3316, 0.6644, 0.6146], ["Ga", 0.3341, 0.1703, 0.6118], ["Ga", 0.4998, 0.5009, 0.6134], ["Ga", 0.6769, 0.8366, 0.6148], ["Ga", 0.4965, 0.002, 0.6126], ["Ga", 0.6626, 0.3361, 0.6103], ["Ga", 0.8349, 0.6643, 0.6125], ["Ga", 0.8271, 0.1713, 0.6131], ["N", 0.1648, 0.6615, 0.5999], ["N", 0.328, 0.9972, 0.5994], ["N", 0.1658, 0.1687, 0.5991], ["N", 0.3307, 0.4974, 0.6004], ["N", 0.504, 0.834, 0.6016], ["N", 0.4981, 0.3369, 0.5977], ["N", 0.6673, 0.6682, 0.5998], ["N", 0.8359, 0.0059, 0.6006], ["N", 0.662, 0.1677, 0.598], ["N", 0.8327, 0.5, 0.5976], ["N", 0.0004, 0.832, 0.5982], ["N", 0.9977, 0.3319, 0.5998], ["Ga", 0.1663, 0.6659, 0.557], ["Ga", 0.3321, 0.9993, 0.5566], ["Ga", 0.1664, 0.1674, 0.5566], ["Ga", 0.3327, 0.4992, 0.5573], ["Ga", 0.5008, 0.8331, 0.5575], ["Ga", 0.4997, 0.3341, 0.5557], ["Ga", 0.6668, 0.6668, 0.5568], ["Ga", 0.8337, 0.0009, 0.557], ["Ga", 0.6662, 0.1668, 0.5559], ["Ga", 0.834, 0.5006, 0.5558], ["Ga", 0.0005, 0.833, 0.5562], ["Ga", 0.0002, 0.3334, 0.5569], ["N", 0.0, 0.5, 0.5425], ["N", 0.1667, 0.8333, 0.5425], ["N", 0.0, 0.0, 0.5425], ["N", 0.1667, 0.3333, 0.5425], ["N", 0.3333, 0.6667, 0.5425], ["N", 0.3333, 0.1667, 0.5425], ["N", 0.5, 0.5, 0.5425], ["N", 0.6667, 0.8333, 0.5425], ["N", 0.5, 0.0, 0.5425], ["N", 0.6667, 0.3333, 0.5425], ["N", 0.8333, 0.6667, 0.5425], ["N", 0.8333, 0.1667, 0.5425], ["Ga", 0.0, 0.5, 0.4997], ["Ga", 0.1667, 0.8333, 0.4997], ["Ga", 0.0, 0.0, 0.4997], ["Ga", 0.1667, 0.3333, 0.4997], ["Ga", 0.3333, 0.6667, 0.4997], ["Ga", 0.3333, 0.1667, 0.4997], ["Ga", 0.5, 0.5, 0.4997], ["Ga", 0.6667, 0.8333, 0.4997], ["Ga", 0.5, 0.0, 0.4997], ["Ga", 0.6667, 0.3333, 0.4997], ["Ga", 0.8333, 0.6667, 0.4997], ["Ga", 0.8333, 0.1667, 0.4997], ["N", 0.1667, 0.6667, 0.4857], ["N", 0.3333, 1.0, 0.4857], ["N", 0.1667, 0.1667, 0.4857], ["N", 0.3333, 0.5, 0.4857], ["N", 0.5, 0.8333, 0.4857], ["N", 0.5, 0.3333, 0.4857], ["N", 0.6667, 0.6667, 0.4857], ["N", 0.8333, 1.0, 0.4857], ["N", 0.6667, 0.1667, 0.4857], ["N", 0.8333, 0.5, 0.4857], ["N", 0.0, 0.8333, 0.4857], ["N", 1.0, 0.3333, 0.4857], ["Ga", 0.1667, 0.6667, 0.443], ["Ga", 0.3333, 1.0, 0.443], ["Ga", 0.1667, 0.1667, 0.443], ["Ga", 0.3333, 0.5, 0.443], ["Ga", 0.5, 0.8333, 0.443], ["Ga", 0.5, 0.3333, 0.443], ["Ga", 0.6667, 0.6667, 0.443], ["Ga", 0.8333, 1.0, 0.443], ["Ga", 0.6667, 0.1667, 0.443], ["Ga", 0.8333, 0.5, 0.443], ["Ga", 0.0, 0.8333, 0.443], ["Ga", 1.0, 0.3333, 0.443], ["N", 0.0, 0.5, 0.429], ["N", 0.1667, 0.8333, 0.429], ["N", 0.0, 0.0, 0.429], ["N", 0.1667, 0.3333, 0.429], ["N", 0.3333, 0.6667, 0.429], ["N", 0.3333, 0.1667, 0.429], ["N", 0.5, 0.5, 0.429], ["N", 0.6667, 0.8333, 0.429], ["N", 0.5, 0.0, 0.429], ["N", 0.6667, 0.3333, 0.429], ["N", 0.8333, 0.6667, 0.429], ["N", 0.8333, 0.1667, 0.429], ["Ga", 0.0, 0.5, 0.3862], ["Ga", 0.1667, 0.8333, 0.3862], ["Ga", 0.0, 0.0, 0.3862], ["Ga", 0.1667, 0.3333, 0.3862], ["Ga", 0.3333, 0.6667, 0.3862], ["Ga", 0.3333, 0.1667, 0.3862], ["Ga", 0.5, 0.5, 0.3862], ["Ga", 0.6667, 0.8333, 0.3862], ["Ga", 0.5, 0.0, 0.3862], ["Ga", 0.6667, 0.3333, 0.3862], ["Ga", 0.8333, 0.6667, 0.3862], ["Ga", 0.8333, 0.1667, 0.3862], ["N", 0.1667, 0.6667, 0.3722], ["N", 0.3333, 1.0, 0.3722], ["N", 0.1667, 0.1667, 0.3722], ["N", 0.3333, 0.5, 0.3722], ["N", 0.5, 0.8333, 0.3722], ["N", 0.5, 0.3333, 0.3722], ["N", 0.6667, 0.6667, 0.3722], ["N", 0.8333, 1.0, 0.3722], ["N", 0.6667, 0.1667, 0.3722], ["N", 0.8333, 0.5, 0.3722], ["N", 0.0, 0.8333, 0.3722], ["N", 1.0, 0.3333, 0.3722], ["H", 0.3333, 1.0, 0.3499], ["H", 0.1667, 0.1667, 0.3499], ["H", 0.3333, 0.5, 0.3499], ["H", 0.5, 0.8333, 0.3499], ["H", 0.6667, 0.6667, 0.3499], ["H", 0.6667, 0.1667, 0.3499], ["H", 0.8333, 0.5, 0.3499], ["H", 0.0, 0.8333, 0.3499], ["H", 1.0, 0.3333, 0.3499], ["Ga", 0.0035, 0.5028, 0.0003], ["Ga", 0.1667, 0.831, 1.0], ["Ga", 0.0008, 0.0005, 0.001], ["Ga", 0.1713, 0.3299, 0.0012], ["Ga", 0.3361, 0.6696, 0.0014], ["Ga", 0.3287, 0.1599, 0.9971], ["Ga", 0.5011, 0.5004, 0.0005], ["Ga", 0.6675, 0.8351, 0.999], ["Ga", 0.5011, 0.9981, 0.0006], ["Ga", 0.6686, 0.337, 0.9998], ["Ga", 0.8372, 0.6653, 0.9999], ["Ga", 0.8366, 0.1745, 0.9991], ["N", 0.1678, 0.6667, 0.0148], ["N", 0.3336, 0.9984, 0.0133], ["N", 0.1687, 0.1639, 0.015], ["N", 0.334, 0.5005, 0.0145], ["N", 0.5041, 0.8347, 0.0152], ["N", 0.4966, 0.3289, 0.0128], ["N", 0.6706, 0.6687, 0.013], ["N", 0.8336, 0.0044, 0.013], ["N", 0.6683, 0.1694, 0.0133], ["N", 0.8357, 0.4989, 0.0147], ["N", 0.0, 0.8334, 0.014], ["N", 0.0053, 0.3358, 0.0134], ["Ga", 0.1668, 0.6667, 0.0569], ["Ga", 0.3332, 0.0002, 0.0561], ["Ga", 0.1676, 0.1663, 0.057], ["Ga", 0.3334, 0.5002, 0.0568], ["Ga", 0.5009, 0.8337, 0.0571], ["Ga", 0.4988, 0.3318, 0.0559], ["Ga", 0.6675, 0.6674, 0.0562], ["Ga", 0.833, 0.0007, 0.0561], ["Ga", 0.6671, 0.1672, 0.0563], ["Ga", 0.8336, 0.4998, 0.0569], ["Ga", 1.0, 0.8332, 0.0566], ["Ga", 0.0008, 0.3338, 0.0565], ["N", 0.0, 0.5, 0.0708], ["N", 0.1667, 0.8333, 0.0708], ["N", 0.0, 0.0, 0.0708], ["N", 0.1667, 0.3333, 0.0708], ["N", 0.3333, 0.6667, 0.0708], ["N", 0.3333, 0.1667, 0.0708], ["N", 0.5, 0.5, 0.0708], ["N", 0.6667, 0.8333, 0.0708], ["N", 0.5, 0.0, 0.0708], ["N", 0.6667, 0.3333, 0.0708], ["N", 0.8333, 0.6667, 0.0708], ["N", 0.8333, 0.1667, 0.0708], ["Ga", 0.0, 0.5, 0.1135], ["Ga", 0.1667, 0.8333, 0.1135], ["Ga", 0.0, 0.0, 0.1135], ["Ga", 0.1667, 0.3333, 0.1135], ["Ga", 0.3333, 0.6667, 0.1135], ["Ga", 0.3333, 0.1667, 0.1135], ["Ga", 0.5, 0.5, 0.1135], ["Ga", 0.6667, 0.8333, 0.1135], ["Ga", 0.5, 0.0, 0.1135], ["Ga", 0.6667, 0.3333, 0.1135], ["Ga", 0.8333, 0.6667, 0.1135], ["Ga", 0.8333, 0.1667, 0.1135], ["N", 0.1667, 0.6667, 0.1275], ["N", 0.3333, 1.0, 0.1275], ["N", 0.1667, 0.1667, 0.1275], ["N", 0.3333, 0.5, 0.1275], ["N", 0.5, 0.8333, 0.1275], ["N", 0.5, 0.3333, 0.1275], ["N", 0.6667, 0.6667, 0.1275], ["N", 0.8333, 1.0, 0.1275], ["N", 0.6667, 0.1667, 0.1275], ["N", 0.8333, 0.5, 0.1275], ["N", 0.0, 0.8333, 0.1275], ["N", 1.0, 0.3333, 0.1275], ["Ga", 0.1667, 0.6667, 0.1703], ["Ga", 0.3333, 1.0, 0.1703], ["Ga", 0.1667, 0.1667, 0.1703], ["Ga", 0.3333, 0.5, 0.1703], ["Ga", 0.5, 0.8333, 0.1703], ["Ga", 0.5, 0.3333, 0.1703], ["Ga", 0.6667, 0.6667, 0.1703], ["Ga", 0.8333, 1.0, 0.1703], ["Ga", 0.6667, 0.1667, 0.1703], ["Ga", 0.8333, 0.5, 0.1703], ["Ga", 0.0, 0.8333, 0.1703], ["Ga", 1.0, 0.3333, 0.1703], ["N", 0.0, 0.5, 0.1843], ["N", 0.1667, 0.8333, 0.1843], ["N", 0.0, 0.0, 0.1843], ["N", 0.1667, 0.3333, 0.1843], ["N", 0.3333, 0.6667, 0.1843], ["N", 0.3333, 0.1667, 0.1843], ["N", 0.5, 0.5, 0.1843], ["N", 0.6667, 0.8333, 0.1843], ["N", 0.5, 0.0, 0.1843], ["N", 0.6667, 0.3333, 0.1843], ["N", 0.8333, 0.6667, 0.1843], ["N", 0.8333, 0.1667, 0.1843], ["Ga", 0.0, 0.5, 0.2271], ["Ga", 0.1667, 0.8333, 0.2271], ["Ga", 0.0, 0.0, 0.2271], ["Ga", 0.1667, 0.3333, 0.2271], ["Ga", 0.3333, 0.6667, 0.2271], ["Ga", 0.3333, 0.1667, 0.2271], ["Ga", 0.5, 0.5, 0.2271], ["Ga", 0.6667, 0.8333, 0.2271], ["Ga", 0.5, 0.0, 0.2271], ["Ga", 0.6667, 0.3333, 0.2271], ["Ga", 0.8333, 0.6667, 0.2271], ["Ga", 0.8333, 0.1667, 0.2271], ["N", 0.1667, 0.6667, 0.2411], ["N", 0.3333, 1.0, 0.2411], ["N", 0.1667, 0.1667, 0.2411], ["N", 0.3333, 0.5, 0.2411], ["N", 0.5, 0.8333, 0.2411], ["N", 0.5, 0.3333, 0.2411], ["N", 0.6667, 0.6667, 0.2411], ["N", 0.8333, 1.0, 0.2411], ["N", 0.6667, 0.1667, 0.2411], ["N", 0.8333, 0.5, 0.2411], ["N", 0.0, 0.8333, 0.2411], ["N", 1.0, 0.3333, 0.2411], ["H", 0.3333, 1.0, 0.2634], ["H", 0.1667, 0.1667, 0.2634], ["H", 0.3333, 0.5, 0.2634], ["H", 0.5, 0.8333, 0.2634], ["H", 0.6667, 0.6667, 0.2634], ["H", 0.6667, 0.1667, 0.2634], ["H", 0.8333, 0.5, 0.2634], ["H", 0.0, 0.8333, 0.2634], ["H", 1.0, 0.3333, 0.2634], ["Be", 0.5258, 0.1423, 0.7487], ["O", 0.281, 0.792, 0.759], ["Y", 0.2171, 0.5637, 0.8364], ["O", 0.13, 0.5556, 0.698], ["O", 0.9356, 0.0545, 0.8594], ["Y", 0.6921, 0.1205, 0.8496], ["O", 0.0101, 0.51, 0.9589], ["O", 0.66, 0.8517, 0.9583], ["Be", 0.3216, 0.8634, 0.7276], ["O", 0.4734, 0.0172, 0.7265], ["Be", 0.8389, 0.0764, 0.7433], ["Y", 0.6625, 0.3274, 0.797], ["O", 0.5399, 0.3687, 0.6995], ["Y", 0.6203, 0.4301, 0.8725], ["Y", 0.5466, 0.5017, 0.7426], ["Be", 0.3387, 0.4354, 0.9494], ["Y", 0.98, 0.3407, 0.7876], ["O", 0.9583, 0.7322, 0.7563], ["O", 0.0115, 0.5363, 0.8202], ["O", 0.3398, 0.9438, 0.8961], ["O", 0.51, 0.4994, 0.6548], ["O", 0.7349, 0.8648, 0.8983], ["Y", 0.3083, 0.1262, 0.8158], ["Y", 0.1816, 0.3287, 0.8926], ["O", 0.9232, 0.7646, 0.809], ["Be", 0.0734, 0.1911, 0.8401], ["O", 0.1131, 0.1216, 0.9116], ["Y", 0.0703, 0.9461, 0.7349], ["O", 0.2099, 0.5042, 0.7834], ["O", 0.8848, 0.6244, 0.8605], ["Be", 0.1585, 0.1552, 0.9499], ["O", 0.8012, 0.3545, 0.6982], ["Be", 0.7806, 0.9766, 0.6786], ["O", 0.3323, 0.497, 0.9198], ["O", 0.7793, 0.5569, 0.7194], ["Y", 0.5544, 0.7381, 0.8478], ["Y", 0.6084, 0.167, 0.9319], ["O", 0.3748, 0.5025, 0.7125], ["O", 0.2089, 0.9047, 0.8239], ["O", 0.1748, 0.1087, 0.6986], ["Be", 0.0702, 0.0474, 0.8762], ["O", 0.4548, 0.0625, 0.8432], ["O", 0.7752, 0.7894, 0.8466], ["O", 0.848, 0.6371, 0.9601], ["O", 0.6854, 0.5227, 0.9152], ["O", 0.9223, 0.0848, 0.69], ["O", 0.7767, 0.2136, 0.8044], ["O", 0.7178, 0.0908, 0.9038], ["Be", 0.376, 0.5487, 0.7863], ["O", 0.7862, 0.191, 0.6535], ["Be", 0.8797, 0.8236, 0.6639], ["Be", 0.6428, 0.7881, 0.7524], ["Y", 0.104, 0.7401, 0.793], ["O", 0.658, 0.7142, 0.7212], ["O", 0.3423, 0.6564, 0.6546], ["Be", 0.496, 0.8398, 0.9506], ["O", 0.3562, 0.7871, 0.8198], ["O", 0.5087, 0.9878, 0.9605], ["Be", 0.8926, 0.5038, 0.843], ["O", 0.1701, 0.8071, 0.654], ["Y", 0.8511, 0.0299, 0.933], ["Be", 0.6237, 0.9249, 0.8977], ["Be", 0.8538, 0.5646, 0.7518], ["O", 0.1097, 0.3458, 0.8492], ["O", 0.8553, 0.6794, 0.6521], ["Y", 0.4962, 0.9052, 0.7837], ["Be", 0.7284, 0.5007, 0.9451], ["Be", 0.4324, 0.0751, 0.8772], ["O", 0.199, 0.3116, 0.9611], ["Y", 0.3162, 0.3244, 0.682], ["O", 0.3774, 0.7683, 0.7057], ["O", 0.4065, 0.4192, 0.7785], ["O", 0.7413, 0.7802, 0.7753], ["Be", 0.0789, 0.1204, 0.7774], ["Be", 0.6396, 0.0731, 0.6658], ["Y", 0.3096, 0.0043, 0.6761], ["Be", 0.5813, 0.4148, 0.6667], ["O", 0.7304, 0.8443, 0.6568], ["O", 0.6583, 0.9372, 0.817], ["Be", 0.8688, 0.7272, 0.8397], ["O", 0.7284, 0.5345, 0.7757], ["O", 0.652, 0.2906, 0.7426], ["Be", 0.3402, 0.9058, 0.8344], ["Be", 0.8246, 0.7027, 0.7807], ["O", 0.4885, 0.5019, 0.9608], ["Be", 0.7895, 0.7026, 0.7148], ["O", 0.2822, 0.6754, 0.878], ["O", 0.993, 0.879, 0.8846], ["O", 0.1906, 0.1541, 0.8542], ["O", 0.3486, 0.19, 0.6513], ["O", 0.0439, 0.3828, 0.9156], ["Y", 0.5727, 0.6449, 0.9209], ["Be", 0.3989, 0.833, 0.8888], ["Y", 0.8509, 0.9423, 0.8082], ["O", 0.6755, 0.353, 0.9592], ["Be", 0.9956, 0.6611, 0.9481], ["O", 0.0356, 0.6937, 0.9134], ["Y", 0.1715, 0.9387, 0.9243], ["O", 0.5003, 0.3495, 0.8254], ["O", 0.4847, 0.114, 0.7813], ["Be", 0.9653, 0.7218, 0.8875], ["O", 0.0415, 0.1707, 0.8054], ["O", 0.5283, 0.567, 0.8756], ["O", 0.667, 0.3634, 0.6503], ["O", 0.1425, 0.3143, 0.656], ["O", 0.1356, 0.7963, 0.9607], ["O", 0.7531, 0.3655, 0.8451], ["Be", 0.0424, 0.0642, 0.6789], ["Be", 0.8485, 0.8933, 0.8735], ["Y", 0.264, 0.5965, 0.7394], ["O", 0.647, 0.9753, 0.6892], ["O", 0.949, 0.4662, 0.653], ["O", 0.4744, 0.6866, 0.7639], ["O", 0.5406, 0.9087, 0.8686], ["O", 0.3578, 0.6974, 0.9621], ["O", 0.4985, 0.0262, 0.6526], ["O", 0.0103, 0.9693, 0.6518], ["Be", 0.9639, 0.3613, 0.9441], ["O", 0.914, 0.8166, 0.6984], ["Be", 0.7914, 0.3541, 0.6629], ["O", 0.283, 0.1215, 0.957], ["Y", 0.2078, 0.614, 0.9246], ["Y", 0.5214, 0.6979, 0.6833], ["Be", 0.2654, 0.6686, 0.6816], ["Y", 0.9803, 0.3139, 0.6866], ["Be", 0.4493, 0.4404, 0.8112], ["O", 0.1928, 0.8625, 0.7121], ["Y", 0.9969, 0.6583, 0.6849], ["O", 0.916, 0.463, 0.7565], ["Be", 0.6829, 0.3839, 0.7124], ["O", 0.1822, 0.0689, 0.7746], ["O", 0.9503, 0.0475, 0.7569], ["O", 0.0103, 0.0241, 0.9609], ["O", 0.5314, 0.2156, 0.8915], ["Be", 0.5851, 0.9715, 0.7196], ["O", 0.4149, 0.5572, 0.8203], ["O", 0.6706, 0.9533, 0.7456], ["O", 0.854, 0.2117, 0.9578], ["O", 0.8894, 0.2343, 0.7378], ["Be", 0.8203, 0.3296, 0.736], ["O", 0.4855, 0.8165, 0.9164]]}, "definitions": "The barrier for holes is the channel's valence edge less the insulator's, and that for electrons is the insulator's conduction edge less the channel's. By our own rule, the glass's valence edge passes over one filled level for every 20 anions, which in oxides usually puts it 0.2 to 0.7 eV under the highest, and with nitrogen can put it further. Its conduction edge passes over up to as many empty levels that are spread over fewer than ten atoms.", "run_times": ["r²SCAN and HSE06 on the channel's crystal (4 atoms): 11 s on 16 vCPUs (Intel Xeon).", "melt, quench and vibrations of the glass with PET-MAD, 6 runs (121 atoms): 1,148 to 1,803 s each on 4 vCPUs (AMD EPYC, Intel Xeon).", "r²SCAN relaxation of the glass in the DFT code, 6 runs (121 atoms): 194 to 363 s each on 16 vCPUs (Intel Xeon).", "levels of the glass in the DFT code, once with HSE06 and twice with dielectric-dependent PBE0, 6 runs (121 atoms): 228 to 395 s each on 16 vCPUs (Intel Xeon).", "melt and quench of the insulator on the channel with PET-MAD, 10 runs (309 atoms): 752 to 1,524 s each on 16 vCPUs (AMD EPYC, Intel Xeon).", "r²SCAN relaxation of the stack in the DFT code, 10 runs (399 atoms): 554 to 1,122 s each on 16 vCPUs (Intel Xeon)."]}